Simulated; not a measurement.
{"formula": "Na8Sb2S", "space_group": "C2/m", "property": "refractive index and optical absorption", "method": {"name": "r²SCAN+rVV10 by independent particles, moved to HSE06's gap, without excitons, local fields, phonons or spin–orbit coupling", "program": "dft", "known_error": "In our tests on 54 crystals with direct gaps over 1.2 eV, it missed the refractive index measured below the gap by 3% on average, while Abbe numbers were about a quarter too high, and absorption near the edge was often only half the measured."}, "notes": ["If p, d or f levels of Sb form a band edge, spin–orbit coupling mixes them, which can shrink the spread between polarisations.", "The remaining notes are on the crystal's structure and ground state.", "Without spin–orbit coupling, a narrow gap in r²SCAN+rVV10 of a compound of Sb, Te, Hg or Tl can be too wide as well as too narrow."], "caution": "Some of these results are doubtful; see the notes after them.", "structure": {"cell": {"a": 17.737, "b": 5.19, "c": 6.743, "beta": 112.06}, "sites": [["Na", "4i", 0.1058, 0, 0.4105], ["Na", "4i", 0.1489, 0, 0.9365], ["Na", "4i", 0.2842, 0, 0.7306], ["Na", "4i", 0.4933, 0, 0.2333], ["Sb", "4i", 0.3331, 0, 0.3228], ["S", "2a", 0, 0, 0]], "relaxed_in": "r²SCAN+rVV10", "starting_structure": "a calculated one from the Alexandria database"}, "values": {"refractive_index_at_long_wavelengths": 2.58, "electronic_permittivity": 6.68, "refractive_index_at_589_nm": 3.06, "refractive_index_at_589_nm_by_polarisation": {"along b": 2.91, "at 33° from a": 3.1, "at 11° from c": 3.17}, "birefringence_at_long_wavelengths": 0.108, "birefringence_at_589_nm": 0.266, "abbe_number": null, "onset_of_direct_absorption_at_1_per_μm_eV": 1.34, "onset_above_band_gap_eV": 0.37, "onset_of_direct_absorption_at_10_per_μm_eV": 2.34, "direct_absorption_at_589_nm_per_μm": 7.3, "efficiency_of_an_ideal_solar_cell_0.5_μm_thick_by_direct_absorption_percent": 23.9}, "ground_state": {"method": "r²SCAN+rVV10", "program": "dft", "energy_above_hull_meV_per_atom": 40, "magnetic_order": "none"}, "notes_on_the_results": {"notes": ["Every transition is moved up by 0.11 eV, which makes the least direct gap 1.03 eV, as in HSE06. The band gap in HSE06 is 0.97 eV, and without phonons nothing is absorbed between the two.", "The transition across r²SCAN+rVV10's least direct gap, at Γ, is allowed: its Kane energy 2|p|²/m is 1.36 eV, as a mean over polarisations.", "Direct absorption that is under 1 per μm, but can still matter in a thick piece, begins at the least direct gap of 1.03 eV.", "Some polarisation reaches 1 per μm at 1.08 eV, and at 1.48 eV all of them do, a spread of 0.40 eV. The first polarisation lies along b and the last nearly perpendicular to the bc plane, 90° apart.", "Up to 8 eV, the mean ε₂, smoothed by 0.1 eV, has a peak of 10 at 3.2 eV.", "Light of 589 nm lies above the direct gap, so the index there is the real part of a complex one, which we haven't tested and which can change fast with the wavelength. The mean index rises by 0.4687 from 656 to 486 nm, for an Abbe number of 4.4, which doesn't count, since the crystal absorbs at or near those wavelengths.", "Sunlight (AM1.5G) offers 49.6 mA/cm² above the band gap of 0.97 eV, of which a film 500 nm thick on a mirror, with no reflection at its front, absorbs 38.2 by direct transitions. With only the radiative loss of a perfect absorber with that gap, a film's efficiency would be 23.9%.", "Spin–orbit coupling, which is left out, narrows the least direct gap by 0.08 eV, and may move the onsets by as much.", "The onsets share the error of HSE06's gap. In our tests on 27 semiconductors to which it gave under 1 eV, HSE06 missed the measured gap by 0.2 eV on average."]}, "run_times": {"this_property": ["HSE06 single point with band energies (11 atoms, 48 k-points, bands at 2 k-points): 30 s on 16 vCPUs (Intel Xeon).", "r²SCAN+rVV10 single point with independent-particle optics (11 atoms, 128 k-points, 107 bands, k·p interpolation between the k-points): 31 s on 16 vCPUs (Intel Xeon).", "r²SCAN+rVV10 single point with independent-particle optics (11 atoms, 128 k-points, 1 k-point for the optics, 18 empty bands): 34 s on 16 vCPUs (Intel Xeon).", "Together these used 25 vCPU-minutes."]}}